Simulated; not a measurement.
{"formula": "Ba4Sb6O19", "space_group": "I23", "property": "point defect", "of": {"defect": "N on O's site", "site": ["O", "24f", 0.0179, 0.2907, 0.6575]}, "method": {"name": "r²SCAN supercell at one k-point, searched from several starting structures in PBEsol, corrected for its size, and set against HSE06's band edges", "program": "VASP 6.6.1, with our DFT code for the band edges and the permittivity, and pydefect 0.10.1 for the correction", "known_error": "Twenty-four acceptors' levels were 0.26 eV from measured ones on average, and mostly too deep; formation energies were 0.5 eV off for Schottky and Frenkel pairs, nearly all in halides, and a like calculation of neutral oxygen vacancies was 0.8 eV off."}, "notes": ["The band edges are HSE06's, by our DFT code, 2.8 eV apart. Aligned by the mean electrostatic potential, HSE06's valence-band top lies 0.72 eV below r²SCAN's, and its conduction-band bottom 0.32 eV above r²SCAN's, whose gap is 1.74 eV with the supercell's settings. These values leave out spin–orbit coupling, which narrows the ground state's gap by 0.02 eV. Unless it is said below, a deep level stays put while those edges move, so its depth changes by that edge's shift.", "Only the nearest neighbours are listed, so longer bonds may be left out.", "The remaining notes are on the crystal's structure and ground state.", "The gap in r²SCAN is typically 20 to 30% too narrow, by our tests."], "caution": "Some of these results are doubtful; see the notes after them.", "values": {"stable_charges": null, "transition_levels": null, "formation_energy_with_fermi_level_at_valence_band_top_eV": null, "formation_energy_with_fermi_level_in_mid_gap_eV": null}, "structure": {"cell": {"a": 9.558}, "sites": [["Ba", "8c", 0.1518, 0.1518, 0.1518], ["Sb", "12e", 0.1596, 0.5, 0], ["O", "2a", 0, 0, 0], ["O", "12d", 0.363, 0, 0], ["O", "24f", 0.0179, 0.2907, 0.6575]], "relaxed_in": "r²SCAN", "starting_structure": "a calculated one from the Alexandria database"}, "ground_state": {"method": "r²SCAN", "program": "our DFT code", "energy_above_hull_meV_per_atom": 0, "magnetic_order": "none"}, "notes_on_the_results": {"notes": ["Charges from +1 to −1 were calculated, in a supercell of 58 atoms whose images lie 9.6 Å apart. There, at one k-point, VASP relaxed ten defect structures with PBEsol, and then, with r²SCAN, the best at each charge that the defect held. A relaxation stops, often at its first step in the second functional, once it is predicted to gain under 4 meV more in the first or 8 meV in the second, and that gain is counted. One that runs out of steps may have up to 50 meV left. The size correction (after Kumagai and Oba) uses a static permittivity of 10.2. Of three sites it is on the one that is lowest at a charge of −1, by 0.21 and 2.55 eV in PBEsol. Its other charges were started only there, and on another site its levels may differ.", "The defect's levels aren't settled, since at a charge of +1 a run didn't finish or didn't settle.", "The study goes on without counting those runs of the defect, so none of the numbers below is settled. As the Fermi level rises through the gap, the defect's charge goes from 0 to −1. (0/−1) lies 1.37 eV above the valence-band top and 1.41 eV below the conduction-band bottom. A missing state could only deepen the acceptor level.", "At a charge of −1, it has 2 Sb at 1.98 Å and 1 Ba at 2.74 Å, where O had 2 Sb at 1.97 to 2.01 Å and 1 Ba at 2.78 Å. At a charge of 0, with one unpaired electron and 75% of the atoms' spin on one N, it has 2 Sb at 2.05 Å and 1 Ba at 2.80 Å, where O had 2 Sb at 1.97 to 2.01 Å and 1 Ba at 2.78 Å.", "Formation energy, not settled: 3.48 eV with the Fermi level in mid-gap (3.49 eV at the valence-band top and 2.09 eV at the conduction-band bottom), under the conditions of growth that favour the defect most, with chemical potentials, counted from the elements at 0 K, of −1.03 eV for N and −2.22 eV for O, in equilibrium with N₂ gas at 1000 K and 1 bar, solid BaSb₂O₆ from the Materials Project and solid Ba₂Sb₂O₅ from the Materials Project.", "At a charge of 0 the defect can capture an electron from the conduction-band bottom, which frees 1.41 eV. Its luminescence isn't settled, since its levels aren't, so these numbers are only for information. The atoms then move, by 2.6 amu^½ Å in mass-weighted distance, and give 0.95 eV to phonons, so the emission peaks at 0.45 eV. Of that relaxation, 0.34 eV is the correction for the cell's size, mostly for the ions' polarisation beyond it. The motion and its forces are only those within the cell. By the forces that set off that motion, the phonons' mean energy is 54 meV, and so the Huang–Rhys factor is 18. That makes the band 0.54 eV wide at half its height in the cold, and 0.61 eV at 300 K. The two states' parabolas cross 0.05 eV up, which is the classical barrier to capture without light. Any error in HSE06's gap passes into these energies.", "At a charge of +1 at least one starting structure didn't settle, or rearranged the whole cell, and is left out."]}, "run_times": {"this_property": ["Our DFT code, HSE06 single point (29 atoms, 3×3×3 k-mesh): 60 s on 16 vCPUs (Intel Xeon).", "Our DFT code, r²SCAN single point with band energies (29 atoms, 4×4×4 k-mesh, bands at 4 k-points): 27 s on 4 vCPUs (Intel Xeon).", "Our DFT code, r²SCAN DFPT Γ-point phonons, permittivity and Born charges with their ground state (29 atoms, 32 k-points, 32-point k-mesh for the field's response in a reduced basis): 14 min on 16 vCPUs (Intel Xeon).", "pydefect, finite-size charge corrections, 10 runs: 2 to 3 s each on 4 vCPUs (AMD EPYC), summing to 27 s.", "Its runs, timed or not, include those on the perfect crystal, and any on an element, but not those behind its hull of competing phases."]}}